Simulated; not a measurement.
{"formula": "Ti5PtZn4", "space_group": "P4/mmm", "property": "electric field gradients and quadrupole couplings", "method": {"name": "r²SCAN", "program": "dft", "known_error": "These runs use the DFT code's usual PAW data, as the ground state did."}, "notes": ["The gradients are for atoms at rest. Vzz is the tensor's principal value of largest size. A coupling is the size of eQVzz/h, for the isotope's tabulated quadrupole moment Q (Stone, IAEA, INDC(NDS)-0833, 2021). A site's number counts its element's sites in the structure's order.", "Spin–orbit coupling is left out, which can move the gradients at and beside Pt. In our tests it moved some heavy elements' by next to nothing, and Bi's in Bi₂Se₃ by over half.", "We haven't compared a gradient at Pt with measurement, so the known error doesn't cover it.", "The gradients are those of the magnetic state, whose order, uneven filling of the orbitals or slight distortion can give a site a gradient or an asymmetry that the structure's symmetry forbids. Where it makes a site's atoms differ, the largest is given. An NQR line leaves out the hyperfine field of that order, which would split it.", "The remaining notes are on the crystal's structure and ground state.", "r²SCAN can give a metal moments that are too large, or that the real one lacks, and can choose the wrong order."], "caution": "Some of these results are doubtful; see the notes after them.", "values": {"sites": {"Ti1": {"Vzz_1e21_V_per_m2": -1.2, "asymmetry": 0.11, "isotope": "49Ti", "quadrupole_coupling_size_MHz": 7.15, "highest_NQR_line_MHz": 1.53}, "Ti2": {"Vzz_1e21_V_per_m2": 0.83, "asymmetry": 0.73, "isotope": "49Ti", "quadrupole_coupling_size_MHz": 4.97, "highest_NQR_line_MHz": 1.0}, "Ti3": {"Vzz_1e21_V_per_m2": -1.35, "asymmetry": 0.9, "isotope": "49Ti", "quadrupole_coupling_size_MHz": 8.05, "highest_NQR_line_MHz": 1.57}, "Pt": {"Vzz_1e21_V_per_m2": -20.9, "asymmetry": 0.23, "Vzz_axis": "along c (towards a neighbouring Zn)"}, "Zn1": {"Vzz_1e21_V_per_m2": 0.08, "asymmetry": 0.01, "isotope": "67Zn", "quadrupole_coupling_size_MHz": 0.23, "highest_NQR_line_MHz": 0.069}, "Zn2": {"Vzz_1e21_V_per_m2": 0.92, "asymmetry": 0.37, "isotope": "67Zn", "quadrupole_coupling_size_MHz": 2.72, "highest_NQR_line_MHz": 0.794}}}, "structure": {"cell": {"a": 3.197, "c": 15.066}, "sites": [["Ti", "1a", 0, 0, 0], ["Ti", "2g", 0, 0, 0.2004], ["Ti", "2g", 0, 0, 0.3993], ["Pt", "1d", 0.5, 0.5, 0.5], ["Zn", "2h", 0.5, 0.5, 0.1], ["Zn", "2h", 0.5, 0.5, 0.2985]], "relaxed_in": "r²SCAN", "starting_structure": "a calculated one from the Alexandria database"}, "ground_state": {"method": "r²SCAN", "program": "dft", "energy_above_hull_meV_per_atom": 88, "magnetic_order": "antiferromagnetic"}, "notes_on_the_results": {"notes": ["By Löwdin's projections in the DFT code, Pt's d orbitals hold 8.96 electrons, and dxy + dx²−y² − (dxz + dyz)/2 − dz² is −0.02, with z along the axis of Vzz. These counts move charge from anions to cations, so they compare only between sites with like neighbours, and to about 0.03 electron. A positive imbalance makes Vzz more positive, but uneven p orbitals, which aren't counted, often outweigh it.", "The gradient at Pt is what is left of large parts that cancel.", "At Ti1, Ti2, Ti3, Zn1 and Zn2, a coarser mesh of k-points may change the gradient by up to a quarter, or by 0.04 × 10²¹ V/m² where it is small.", "Where the asymmetry is near 1, Vzz's sign and axis say little.", "The remaining notes are on the crystal's structure and ground state.", "In its magnetic order, a distortion strains the crystal by up to 2.0%, which is averaged out in the structure that is given."]}, "run_times": {"this_property": ["r²SCAN single point with electric field gradients (20 atoms, 588 k-points, spin-polarised): 4.2 min on 16 vCPUs (Intel Xeon).", "r²SCAN single point with electric field gradients on a coarser k-mesh as a check (20 atoms, 312 k-points, spin-polarised): 2.9 min on 16 vCPUs (Intel Xeon).", "r²SCAN single point (20 atoms, 288 k-points, spin-polarised): 43 s on 16 vCPUs (AMD EPYC).", "Together these used 2.1 vCPU-hours."]}}